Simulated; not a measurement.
{"formula": "CaGa2O4", "space_group": "Pbcm", "property": "spin–orbit splittings at the band edges", "method": {"name": "r²SCAN with spin–orbit coupling", "program": "dft", "known_error": "In our tests on 11 semiconductors with no atom heavier than tellurium, r²SCAN's split-off energies were typically 5% under the measured ones (in Carrier and Wei, arXiv:cond-mat/0403409), while its gaps are usually too narrow, and its spin splittings have had only one test against measurement (Sakano et al., arXiv:1205.3005)."}, "notes": ["The bands, and so the gap, were made self-consistent with spin–orbit coupling, with no atom moved.", "The crystal has an inversion, which with time reversal keeps every level twofold, so no band's spins are split.", "The remaining notes are on the crystal's structure and ground state.", "The gap in r²SCAN is typically 20 to 30% too narrow, by our tests."], "values": {"r²SCAN_gap_without_the_coupling_eV": 3.22, "r²SCAN_gap_with_the_coupling_eV": 3.22, "valence_top_at": "Γ", "conduction_bottom_at": "Γ", "valence_spin_splitting_meV": 0, "valence_spin_splitting_coefficient_α_eV_Å": 0, "conduction_spin_splitting_meV": 0, "conduction_spin_splitting_coefficient_α_eV_Å": 0}, "structure": {"cell": {"a": 3.399, "b": 10.485, "c": 9.242}, "sites": [["Ca", "4d", 0.1665, 0.1495, 0.25], ["Ga", "8e", 0.48, 0.6135, 0.5722], ["O", "4c", 0.2242, 0.25, 0], ["O", "4d", 0.3057, 0.8253, 0.25], ["O", "8e", 0.2948, 0.5476, 0.1039]], "relaxed_in": "r²SCAN", "starting_structure": "a calculated one from the Alexandria database"}, "ground_state": {"method": "r²SCAN", "program": "dft", "energy_above_hull_meV_per_atom": 77, "magnetic_order": "none"}, "notes_on_the_results": {"notes": ["Without the coupling, neither edge is a threefold level that lies clear of the other bands, so no split-off energy is given.", "The remaining notes are on the crystal's structure and ground state.", "The crystal lies 77 meV per atom above another structure of this formula, a measured one (COD 2002270) in space group Pna2_1."]}, "run_times": {"this_property": ["r²SCAN+SOC single point with band energies (28 atoms, 32 k-points, with a search for the band edges over many further k-points): 28 s on 16 vCPUs (AMD EPYC)."]}}